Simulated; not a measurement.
{"formula": "Na3CaB5O10", "space_group": "P-1", "property": "band gap under pressure", "method": {"name": "r²SCAN, from cells of slightly less and more volume with the shape and atoms relaxed, at 0 K", "program": "dft", "known_error": "In our tests of r²SCAN on nine mostly stiff crystals without moments, the gap's dE/d ln V was on average 1.0 eV from the measured one and its dE/dP 7 meV per GPa, though a soft crystal's error per GPa can be many times that."}, "notes": ["The remaining notes are on the crystal's structure and ground state.", "The gap in r²SCAN is typically 20 to 30% too narrow, by our tests."], "values": {"gap_slope_with_pressure_meV_per_GPa": 96.9, "gap_slope_with_log_volume_eV": -4.01, "least_direct_gap_slope_with_log_volume_eV": -4.34, "hydrostatic_bulk_modulus_GPa": 41.4}, "structure": {"cell": {"a": 7.297, "b": 7.541, "c": 9.712, "alpha": 69.72, "beta": 80.8, "gamma": 61.25}, "sites": [["Na", "2i", 0.0283, 0.2349, 0.2498], ["Na", "2i", 0.2887, 0.7216, 0.4496], ["Na", "2i", 0.4518, 0.7069, 0.8261], ["Ca", "2i", 0.0384, 0.749, 0.1165], ["B", "2i", 0.2165, 0.0579, 0.6003], ["B", "2i", 0.2648, 0.3677, 0.4395], ["B", "2i", 0.3161, 0.3887, 0.913], ["B", "2i", 0.3465, 0.8947, 0.1288], ["B", "2i", 0.3473, 0.2354, 0.7102], ["O", "2i", 0.1419, 0.0069, 0.0994], ["O", "2i", 0.2013, 0.2108, 0.4616], ["O", "2i", 0.1995, 0.8853, 0.6189], ["O", "2i", 0.2176, 0.5439, 0.9721], ["O", "2i", 0.2255, 0.3697, 0.8068], ["O", "2i", 0.2511, 0.0997, 0.7217], ["O", "2i", 0.259, 0.505, 0.3075], ["O", "2i", 0.3388, 0.3742, 0.5602], ["O", "2i", 0.4322, 0.8969, 0.244], ["O", "2i", 0.4756, 0.7599, 0.0467]], "relaxed_in": "r²SCAN", "starting_structure": "a calculated one from the Materials Project"}, "ground_state": {"method": "r²SCAN", "program": "dft", "energy_above_hull_meV_per_atom": 3, "band_gap_eV": 5.08, "magnetic_order": "none"}, "notes_on_the_results": {"notes": ["With 2% less and more volume (steps of 0.02 in ln V), and the shape and atoms relaxed, the pressure changes by +0.82 and −0.83 GPa, which is a bulk modulus of 41.4 GPa. Each 1% of volume changes a by 0.68%, b by 0.38% and c by 0.00%, and the angles too.", "The r²SCAN gap changes by +82 meV when squeezed and by −78 meV when stretched, so dE/d ln V is −4.01 eV and dE/dP is 96.9 meV per GPa.", "The least direct gap changes by +89 meV when squeezed and by −85 meV when stretched, so its dE/d ln V is −4.34 eV and its dE/dP is 104.8 meV per GPa."]}, "run_times": {"this_property": ["r²SCAN relaxation in a fixed cell, 9 runs (38 atoms, 100 k-points): from 40 s (4 steps) to 76 s (8 steps) on 16 vCPUs (AMD EPYC), summing to 8.6 min.", "r²SCAN single point with band energies, 3 runs (38 atoms, bands at 53 k-points): from 14 s (24 k-points) to 19 s (18 k-points) on 16 vCPUs (AMD EPYC), summing to 49 s.", "Together these used 2.5 vCPU-hours."]}}